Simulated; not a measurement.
{"formula": "Ra2PrBiO6", "space_group": "R-3", "property": "effective masses", "method": {"name": "r²SCAN without spin–orbit coupling or phonons, as the bare bands' conductivity masses, averaged over each edge's carriers at 300 K", "program": "Our DFT code and BoltzTraP2 26.3.1"}, "notes": ["A carrier's mass is the harmonic mean over directions.", "The distance to the next band is the least at one k-point, among the states within 0.1 eV of the edge.", "Spin–orbit coupling on its heavy atoms can change the masses markedly.", "Real 4f levels, which are left out, can lie within the gap, and then take the place of a band edge.", "Coordinates of k are in the reciprocal axes of the conventional cell.", "The remaining notes are on the crystal's structure and ground state.", "Nearly all the compounds of Ra from which the hull is built are copies of like elements' compounds, so a missing competing phase is likelier than usual.", "Pr is calculated as trivalent, with its 4f electrons held in the core, so their moment and levels are left out. Its PAW file is pslibrary's, regenerated with an added f projector that was set by agreement with VASP.", "Pr's filled 4f level can really lie above the anions' bands, and narrow the gap greatly.", "The gap in r²SCAN is usually too narrow, unless a real 4f level lies inside it.", "The ground state's values with spin–orbit coupling are our DFT code's without it, plus the changes that VASP finds in r²SCAN, since our DFT code can't add it with our PAW files that hold 4f electrons in the core."], "caution": "Some of these results are doubtful; see the notes after them.", "structure": {"cell": {"a": 6.288, "c": 15.297}, "sites": [["Ra", "6c", 0, 0, 0.2507], ["Pr", "3a", 0, 0, 0], ["Bi", "3b", 0, 0, 0.5], ["O", "18f", 0.0195, 0.4708, 0.246]], "relaxed_in": "r²SCAN", "starting_structure": "a guess, made by putting other elements into another crystal's structure, with its cell estimated from like compounds, by learned potentials and a fit to DFT's volumes"}, "values": {"electron_mass_mₑ": 0.44, "electron_masses_by_direction_mₑ": {"in the ab plane": 0.44, "along c": 0.45}, "electron_density_of_states_mass_mₑ": 0.9, "effective_density_of_conduction_states_at_300_K_per_cm3": 2.1e+19, "conduction_bottom_at": "zone-boundary point k = (0, 0.5, 1)", "distance_to_the_next_conduction_band_eV": 3.58, "hole_mass_mₑ": 3.9, "hole_masses_by_direction_mₑ": {"in the ab plane": 3.9, "along c": 3.8}, "hole_density_of_states_mass_mₑ": 13, "effective_density_of_valence_states_at_300_K_per_cm3": 1.1e+21, "valence_top_at": "near k = (0.01, 0.36, 0.7)", "distance_to_the_next_valence_band_eV": 0.0}, "ground_state": {"method": "r²SCAN", "program": "our DFT code", "energy_above_hull_meV_per_atom": 0, "magnetic_order_without_4f_moments": "none"}, "repeats": [{"of": "a calculation of effective masses", "report": ["Carrier masses, on the structure that our DFT code relaxed, by BoltzTraP2 on VASP's bands in r²SCAN without spin–orbit coupling, whose gap is 2.64 eV. They are averaged over the carriers in all of a band edge's valleys at 300 K, with one relaxation time. Below, k is in the reciprocal axes of the conventional cell.", "Electrons, whose edge lies at the zone-boundary point k = (0, 0.5, 1): 0.44 mₑ in the ab plane and 0.45 along c, with a harmonic mean of 0.45. Their density-of-states mass, with all bands and valleys, is 0.90 mₑ. At the edge's own wavevector, the next band lies 3.74 eV higher. Among the states within 0.1 eV of the edge, that vertical distance falls to about 3.60 eV.", "Holes, whose edge lies at a point near k = (0.01, 0.35, 0.69): 3.87 mₑ in the ab plane and 3.70 along c, with a harmonic mean of 3.81. Their band comes within 0.02 eV of that edge at the zone-boundary point k = (0, 0.5, 1), where the gap counts as direct. Their density-of-states mass, with all bands and valleys, is 12.4 mₑ. At the edge's own wavevector, the next band lies 0.40 eV lower. Among the states within 0.1 eV of the edge, that vertical distance falls to zero.", "Each run chooses its own uniform k-mesh, which here has 343 points, so part of any difference from another run may be the mesh's.", "The f projector that our DFT code uses for Pr was set by agreement with VASP, so the two codes aren't wholly independent here."], "run_times": {"this_calculation": ["BoltzTraP2, band interpolation and Boltzmann transport (10 atoms, 7 bands, 633 irreducible k-points): 30 s on 4 vCPUs (Intel Xeon)."]}}], "notes_on_the_results": {"notes": ["The valence band comes within 0.02 eV of its top at the zone-boundary point k = (0, 0.5, 1) too.", "HSE06 puts the valence top at zone-boundary point k = (0.5, 0, 0.5), so the holes' masses may differ from these."], "on_the_method": {"known_error": "We have no test on bands as narrow as its holes', whose masses depend strongly on the functional, and whose real carriers often hop as small polarons."}}, "run_times": {"this_property": ["Our DFT code, r²SCAN single point with band energies, 3 runs (10 atoms, 4×4×4 k-mesh): from 11 s (bands at 1 k-point) to 30 s (bands at 89 k-points) on 4 vCPUs (Intel Xeon), summing to 63 s.", "Our DFT code, r²SCAN single point with band energies, 4 runs (10 atoms, 4×4×4 k-mesh): from 14 s (bands at 282 k-points) to 28 s (bands at 320 k-points) on 16 vCPUs (Intel Xeon), summing to 75 s.", "BoltzTraP2, band interpolation and Boltzmann transport (10 atoms, 7 bands, 662 irreducible k-points): 43 s on 4 vCPUs (AMD EPYC).", "Together these used 27 vCPU-minutes."]}}